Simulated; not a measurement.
{"formula": "Ca2MnAl2Si3O12(OH)", "space_group": "P2_1/m", "property": "surface energy and band edges", "of": {"face": "(0 0 1)", "termination": "half a plane of Al, with CaO at 0.63 Å beneath it as cut"}, "method": {"name": "r²SCAN+U (U = 1.7 eV on Mn) on a slab, with HSE06 for the band edges that are marked so", "program": "dft", "known_error": "Magnets with a gap are untested, and on ten faces of other crystals ionisation energies were on average 0.8 eV too low in r²SCAN and 0.4 eV off in HSE06, and up to 1.7 and 1.1 too low. No slab in those tests had a U."}, "notes": ["The slab was started in the crystal's magnetic order, and no other was tried at the face.", "The moments are sizes, for each element's outermost atoms, however deep those lie. Each is within a sphere whose radius is about 0.4 of its atom's shortest bond, so a change in that bond at the face changes the value by that alone.", "The cut leaves half of one plane on each side, and a face that ends in a whole plane can have very different values.", "The cut breaks 11.9 Al–O (1.85 to 1.93 Å) and 11.9 Ca–O (2.49 to 2.51 Å) bonds per nm², for the two new faces together.", "In the slab's middle, the orbitals that have a U started from the crystal's own filling. Near its faces they went on from a thinner slab's, which had started from that too. The free atoms were slightly shaken. The outer ions' other fillings weren't searched, and one may lie lower.", "The slab is bare and stoichiometric. A learned potential (PET-OMat) chose its cut and starting positions, from which r²SCAN+U relaxed it, with its middle held. A reconstruction may have been missed.", "The remaining notes are on the crystal's structure and ground state.", "In our tests on oxides, the gap in r²SCAN with a U missed measured ones by 0.5 eV on average, and was about as often too wide as too narrow.", "r²SCAN+U can choose the wrong magnetic order, or give one to a crystal that really has none."], "caution": "Some of these results are doubtful; see the notes after them.", "values": {"surface_energy_J_per_m2": 1.14, "ionisation_energy_eV": 5.93, "electron_affinity_eV": 3.94, "ionisation_energy_hse06_eV": 6.78, "electron_affinity_hse06_eV": 3.32, "gap_at_face_eV": 1.99, "tensile_surface_stress_averaged_over_directions_N_per_m": 1.2, "outer_atoms_move_out_from_slab_middle_A": {"Al": -0.48}, "moment_within_spheres_of_topmost_atoms_μB": {"Mn": 3.29}, "their_moment_within_spheres_in_the_crystal_μB": {"Mn": 3.31}}, "structure": {"cell": {"a": 8.834, "b": 5.698, "c": 10.131, "beta": 115.55}, "sites": [["Ca", "2e", 0.2473, 0.25, 0.3482], ["Ca", "2e", 0.4034, 0.25, 0.0713], ["Mn", "2e", 0.2959, 0.25, 0.7219], ["Al", "2a", 0, 0, 0], ["Al", "2c", 0, 0, 0.5], ["H", "2e", 0.0605, 0.25, 0.83], ["Si", "2e", 0.6602, 0.25, 0.4547], ["Si", "2e", 0.6833, 0.25, 0.7734], ["Si", "2e", 0.8138, 0.25, 0.1806], ["O", "2e", 0.0604, 0.25, 0.6322], ["O", "2e", 0.0891, 0.25, 0.934], ["O", "2e", 0.4882, 0.25, 0.3139], ["O", "2e", 0.5295, 0.25, 0.8178], ["O", "2e", 0.6104, 0.25, 0.5941], ["O", "2e", 0.9312, 0.25, 0.0915], ["O", "2e", 0.9554, 0.25, 0.3554], ["O", "4f", 0.2025, 0.5177, 0.1652], ["O", "4f", 0.2295, 0.5102, 0.5316], ["O", "4f", 0.3079, 0.5218, 0.8575]], "relaxed_in": "r²SCAN+U (U = 1.7 eV on Mn)", "starting_structure": "a calculated one from the Materials Project", "slab": {"atoms": 264, "thickness_A": 27.4, "surface_cell": {"a": 8.83, "b": 11.4, "gamma": 90.0}}}, "ground_state": {"method": "r²SCAN+U", "program": "dft", "energy_above_hull_meV_per_atom": 0, "magnetic_order": "antiferromagnetic"}, "notes_on_the_results": {"notes": ["Relaxing moves H atoms by up to 3.3 Å, so the values are of a face that has rearranged, and may no longer end as it was cut.", "The surface energy isn't converged with thickness, or else the two slabs' spins or orbitals are in different states: a thinner slab gives 1.42 J/m².", "In HSE06 the crystal and the slab may have their open shells in different states, so its band edges are less sure.", "The surface stress isn't converged with thickness: a thinner slab gives -0.6 N/m.", "Another cut of this face gives 1.38 J/m², as the mean of its two sides."]}, "run_times": {"this_property": ["The learned potential PET-OMat, first guess at the structure, which DFT may not use (88 atoms): 20 s on 4 vCPUs (Intel Xeon).", "The learned potential PET-OMat, screening and relaxations of candidate slabs, 6 runs: from 14 s (at most 96 atoms) to 24 min (at most 200 atoms, 4 faces) on 16 vCPUs, summing to 56 min.", "r²SCAN+U relaxation in a fixed cell, 13 runs (spin-polarised): from 2.0 min (88 atoms, 16 k-points, 7 steps) to 16 min (264 atoms, 6 k-points, cell with vacuum, 8 steps) on 16 vCPUs, summing to 95 min.", "r²SCAN+U relaxation in a fixed cell (176 atoms, 16 k-points, spin-polarised, cell with vacuum, 5 steps): 12 min on 32 vCPUs (Intel Xeon).", "r²SCAN+U single point, 19 runs (spin-polarised): from 29 s (88 atoms, 18 k-points) to 21 min (264 atoms, 9 k-points, cell with vacuum) on 16 vCPUs, summing to 1.7 h.", "r²SCAN+U single point with band energies, 5 runs (spin-polarised): from 24 s (88 atoms, 8 k-points, bands at 1 k-point) to 33 min (264 atoms, 9 k-points, bands at 14 k-points, cell with vacuum) on 16 vCPUs (AMD EPYC), summing to 81 min.", "HSE06 single point with band energies (88 atoms, 6 k-points, bands at 3 k-points, spin-polarised): 2.3 min on 32 vCPUs (Intel Xeon).", "HSE06 single point, 4 runs (176 atoms, 4 k-points, spin-polarised, cell with vacuum): 2.8 to 7.6 h each on 32 vCPUs, summing to 22 h.", "Together these used 799 vCPU-hours.", "These runs were for 5 cuts of its faces together."]}}